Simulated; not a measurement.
{"material": "amorphous Co₅₆B₃₁W₁₃", "nominal_atomic_percent": {"B": 31.0, "Co": 56.0, "W": 13.0}, "how_its_cells_were_made": "The learned potential PET-OMat-S 1.0 cooled 4 melts of about 100 atoms (starting temperature 3400 to 4200 K) at 93 to 110 K/ps, with its pressure corrected to DFT's, to 45% of their starting temperature, and then to 300 K in a few ps. VASP, in r²SCAN at one k-point, with collinear spin from a ferromagnetic start, then relaxed each glass's atoms and volume at 0 K. So fast a quench leaves more disorder than a real glass has, and the composition may really crystallise or unmix.", "cell": "Number 3 of 4. One cell's values scatter about the glass's.", "atoms_in_the_cell": {"B": 31, "Co": 55, "W": 13}, "structure": {"method": "A learned potential's quench, relaxed in r²SCAN by VASP.", "cubic_cell_side_angstrom": 9.84, "positions_angstrom": {"B": [[0.91, 1.61, 1.91], [8.41, 9.32, 0.66], [1.56, 8.97, 4.44], [8.88, 3.59, 4.85], [6.07, 3.84, 3.29], [0.08, 3.84, 2.33], [6.07, 1.61, 1.09], [4.91, 7.96, 5.75], [6.4, 6.24, 5.91], [5.11, 8.51, 1.28], [4.03, 5.78, 8.72], [1.46, 5.66, 5.9], [9.12, 8.42, 6.69], [7.86, 9.15, 3.95], [8.45, 6.64, 9.17], [4.82, 5.01, 3.24], [2.05, 2.81, 4.48], [1.55, 0.72, 5.5], [5.16, 5.26, 0.27], [7.13, 3.26, 4.67], [6.01, 7.59, 2.48], [8.29, 0.7, 8.87], [9.54, 5.89, 2.97], [1.05, 5.27, 9.54], [1.69, 8.73, 9.02], [0.96, 3.84, 8.27], [1.14, 2.05, 8.53], [2.53, 7.07, 1.85], [4.73, 2.17, 7.41], [4.53, 3.64, 6.5], [4.36, 0.94, 4.05]], "Co": [[5.84, 1.97, 5.63], [6.88, 9.49, 2.17], [0.2, 2.17, 3.83], [5.43, 6.76, 4.16], [6.55, 5.47, 2.06], [7.28, 7.54, 0.72], [9.82, 0.55, 7.44], [6.68, 5.81, 8.86], [8.03, 3.58, 2.87], [9.01, 4.83, 8.75], [4.39, 6.4, 1.79], [1.26, 5.45, 1.71], [3.39, 9.43, 5.44], [6.7, 1.95, 8.02], [2.43, 0.56, 7.86], [4.05, 3.05, 3.9], [0.58, 3.33, 0.46], [2.06, 3.28, 2.47], [2.36, 0.93, 3.45], [8.16, 7.34, 2.95], [1.05, 2.56, 6.39], [2.5, 6.85, 9.75], [7.49, 7.83, 5.31], [2.14, 9.15, 1.39], [2.9, 2.93, 8.0], [0.68, 4.58, 4.19], [6.14, 7.82, 7.45], [3.74, 9.31, 9.56], [5.03, 3.97, 8.52], [5.99, 1.86, 3.08], [5.57, 4.51, 5.07], [7.84, 1.27, 4.1], [3.34, 1.87, 5.83], [7.94, 5.44, 4.59], [2.92, 5.5, 3.47], [2.9, 4.42, 0.14], [0.42, 0.53, 9.81], [4.69, 5.79, 6.84], [9.5, 9.77, 5.14], [9.0, 2.53, 8.53], [1.16, 7.52, 3.07], [8.46, 2.2, 6.19], [4.42, 0.56, 1.84], [9.67, 4.64, 6.49], [2.33, 5.28, 7.72], [8.68, 5.38, 1.16], [5.01, 7.3, 9.54], [4.91, 0.18, 7.23], [4.76, 1.72, 9.37], [8.13, 6.46, 7.07], [8.46, 8.52, 8.58], [2.85, 6.99, 5.33], [5.83, 9.45, 4.52], [2.92, 4.35, 5.56], [1.38, 8.71, 6.52]], "W": [[7.02, 3.57, 0.16], [9.68, 9.6, 2.6], [2.62, 1.75, 0.51], [4.65, 3.44, 1.52], [6.28, 9.63, 9.44], [3.71, 8.43, 3.26], [0.17, 7.6, 0.72], [0.62, 6.9, 7.85], [3.48, 7.88, 7.61], [8.37, 1.69, 1.35], [7.35, 0.04, 6.63], [0.02, 7.05, 5.05], [7.11, 4.17, 6.95]]}}, "density": {"method": "The volume that VASP's r²SCAN gave after the learned potential's quench.", "known_error": "Against 31 measured amorphous metals it was 3% high on average, and its root-mean-square error in a change was 9%.", "g_per_cm3": 10.4}}